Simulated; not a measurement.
{"formula": "VIr4Ga3", "space_group": "I4/mmm", "property": "electric field gradients and quadrupole couplings", "method": {"name": "r²SCAN", "program": "dft", "known_error": "These runs use the DFT code's usual PAW data, as the ground state did."}, "notes": ["The gradients are for atoms at rest. Vzz is the tensor's principal value of largest size. A coupling is the size of eQVzz/h, for the isotope's tabulated quadrupole moment Q (Stone, IAEA, INDC(NDS)-0833, 2021). A site's number counts its element's sites in the structure's order.", "Spin–orbit coupling is left out, which can move the gradients at and beside Ir. In our tests it moved some heavy elements' by next to nothing, and Bi's in Bi₂Se₃ by over half.", "The gradients are those of the magnetic state, whose order, uneven filling of the orbitals or slight distortion can give a site a gradient or an asymmetry that the structure's symmetry forbids. Where it makes a site's atoms differ, the largest is given. An NQR line leaves out the hyperfine field of that order, which would split it."], "caution": "Some of these results are doubtful; see the notes after them.", "values": {"sites": {"V": {"Vzz_1e21_V_per_m2": -0.8, "asymmetry": 0.0, "isotope": "51V", "quadrupole_coupling_size_MHz": 1.01, "highest_NQR_line_MHz": 0.216}, "Ir": {"Vzz_1e21_V_per_m2": 14.3, "asymmetry": 0.56, "Vzz_axis": "along c", "isotope": "191Ir", "quadrupole_coupling_size_MHz": 282, "highest_NQR_line_MHz": 148}, "Ga1": {"Vzz_1e21_V_per_m2": 1.02, "asymmetry": 0.0, "isotope": "69Ga", "quadrupole_coupling_size_MHz": 4.23, "highest_NQR_line_MHz": 2.11}, "Ga2": {"Vzz_1e21_V_per_m2": -3.79, "asymmetry": 0.0, "isotope": "69Ga", "quadrupole_coupling_size_MHz": 15.7, "highest_NQR_line_MHz": 7.84}}}, "structure": {"cell": {"a": 4.024, "c": 13.728}, "sites": [["V", "2a", 0, 0, 0], ["Ir", "8g", 0, 0.5, 0.1228], ["Ga", "2b", 0, 0, 0.5], ["Ga", "4e", 0, 0, 0.2522]], "relaxed_in": "r²SCAN", "starting_structure": "a calculated one from the Alexandria database"}, "ground_state": {"method": "r²SCAN", "program": "dft", "energy_above_hull_meV_per_atom": 52, "magnetic_order": "ferromagnetic", "kind_of_order_is_decided_in_this_method": false}, "notes_on_the_results": {"notes": ["By Löwdin's projections in the DFT code, Ir's d orbitals hold 8.09 electrons, and dxy + dx²−y² − (dxz + dyz)/2 − dz² is −0.11, with z along the axis of Vzz. These counts move charge from anions to cations, so they compare only between sites with like neighbours, and to about 0.03 electron. A positive imbalance makes Vzz more positive, but uneven p orbitals, which aren't counted, often outweigh it.", "The gradient at Ir is less sure than the known error says.", "At V, Ga1 and Ga2, a coarser mesh of k-points may change the gradient by up to a quarter, or by 0.04 × 10²¹ V/m² where it is small.", "The remaining notes are on the crystal's structure and ground state.", "The magnetic order is undecided, since the lowest states are too close to rank with confidence. DFT often gives a metal weak moments that the real one lacks, so this one's may not be real.", "Spin–orbit coupling takes the ground state's largest spin moment from 0.35 to 0.24 μB."]}, "run_times": {"this_property": ["r²SCAN single point with electric field gradients (8 atoms, 3,888 k-points, spin-polarised): 96 s on 16 vCPUs (Intel Xeon).", "r²SCAN single point with electric field gradients on a coarser k-mesh as a check (8 atoms, 1,728 k-points, spin-polarised): 4.2 min on 4 vCPUs (Intel Xeon).", "r²SCAN single point (8 atoms, 784 k-points, spin-polarised): 64 s on 4 vCPUs (AMD EPYC).", "Together these used 46 vCPU-minutes."]}}